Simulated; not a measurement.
{"fragment": "Mo(HI)(NH)", "formula": "MoH2NI", "face": "β-Mo₂N(001)", "about": "Part of a network of reactions for the thermal atomic layer deposition of Mo2N on itself. The slab was cut from the crystal at rev-vdW-DF2's lattice (a = 4.244, c = 7.987 Å), and is 10.3 Å thick, with its lowest 67% of atoms held and Mo and N outermost. In rev-vdW-DF2 it had the lowest surface energy of 12 endings with the film's own formula, of 8 low-index faces that aren't polar, each in its smallest cell. In rev-vdW-DF2's tests of this slab with Cl, CO and an adatom, a finer k-mesh than the energies' moved an energy of adsorption by up to 0.03 eV (1.3%), a wider cell (where the site was the same) by 0.01 eV (0.4%), and more held layers by 0.01 eV (0.6%), where the percentages are of those energies' mean size. In rev-vdW-DF2 3.5% of the bulk crystal's phonon modes are imaginary, down to 125i cm⁻¹, so it may distort, though this slab didn't. By that functional's static energies this ending would take up more N wherever the film is stable, so a lone fragment here binds to a face that would probably be partly covered. Vibrations are taken on a rigid slab, so by the reduced mass the stretch of a bond to one of its N, other than H's, can be a quarter or more too low. The film is taken to be this form of the crystal, though it may grow in another, or be amorphous.", "method": "Plane-wave PAW DFT. rev-vdW-DF2 made the structures and vibrations, from starts that learned potentials proposed, and r²SCAN+rVV10, optB88-vdW and RPBE are single points on those structures. optB88-vdW is close kin to rev-vdW-DF2, so their agreement shows little, and RPBE has no dispersion, so it binds large fragments too weakly. A star marks what is adsorbed. Each fragment is alone in its cell on a clean face, where a film that grows is crowded and rough. Energies are electronic, with no zero-point energy unless they say so. The slab is Mo72N36, with its lowest 72 atoms held, in a cell of 1.08 nm² by 27.5 Å, with a dipole correction. Its k-mesh is 2×2 shifted for structures and 3×3 shifted for energies, which are extrapolated from a Gaussian smearing of 0.2 eV. Each energy had a search for lower electronic states. rev-vdW-DF2's also tested for a magnet, and the other methods have spin only where it found one. Free molecules and solids were relaxed in rev-vdW-DF2 too, in cells and meshes of their own, and each method has one cutoff for them and the slab. Atoms count as bonded within 1.22 times the sum of their covalent radii plus 0.1 Å, and hollows of different stacking aren't told apart. Wavenumbers are with the slab held still, so by the reduced mass the stretch of a bond to one of its atoms is too low, by up to about half where that atom is much the lighter.", "search": "The learned potential PET-MAD relaxed 112 starts, which were made by docking it at random sites. It then tried 64 changes to the lowest. Another learned potential relaxed 144 more starts. DFT relaxed 5 of the proposed structures.", "known_errors": ["Against 9 binding energies of H, O and small molecules on Ru, Rh and Ir, derived from measurements, the mean absolute error was 0.33 eV (29% of the mean size) in rev-vdW-DF2, 0.49 (43%) in r²SCAN+rVV10, 0.33 (29%) in optB88-vdW and 0.29 (25%) in RPBE. In rev-vdW-DF2, all of them were too strong. RPBE's error is mostly that of NH₃ and two alkanes, which it binds too weakly or not at all. In rev-vdW-DF2, 7 differences between them of over 0.2 eV (0.61 on average) were 25% off, and 100% had the right sign. So rev-vdW-DF2 missed our pass mark (0.2 eV and 25%, with differences under 50% off and 85% right in sign). Trends between faces are barely tested. No measured case had a halogen, a precursor or a large ligand, or was on Mo or a compound.", "In all 26 whole reactions that were checked against tabulated enthalpies (of metal halides, carbonyls and RuO₄), all four methods put the way from the gaseous precursor to the film too far uphill, by a mean 1.6 to 1.9 eV a molecule (47% to 57% of the mean size). Their spread doesn't show this error, and how it's shared among the steps is unknown.", "A random 75 early fragments were searched again, about three times as hard and from another seed. In rev-vdW-DF2 that found a state over 0.1 eV lower (3% of a mean formation energy) in 6 of them, by at most 0.8 eV. The larger ones among them had had about 50 to 65 starts on PET-MAD, where later ones have 112."], "first_starts_that_became_something_else_on_PET-MAD": {"Mo(NH)I* + H*": 80, "Mo(NH)* + H* + I*": 1}, "formation_energy_eV": {"reaction": "Mo(solid) + HI(g) + NH3(g) → Mo(HI)(NH)* + H2(g)", "rev-vdW-DF2": 0.11, "r²SCAN+rVV10": 0.12, "optB88-vdW": -0.04, "RPBE": 1.15, "range": "1.19 eV, 335% of their mean size (0.16 eV without RPBE)", "signs": "differ"}, "in_rev-vdW-DF2": {"bonded": "Mo to 4 Mo; N to 2 Mo", "bonds_to_the_slab_Å": {"Mo1–Mo(s)": [2.4, 2.49, 3.06, 3.15], "N4–Mo(s)": [2.14, 2.3]}, "own_bonds_Å": {"Mo1–I2": 2.77, "I2–H3": 1.72, "Mo1–N4": 1.93, "N4–H5": 1.02}, "bader_charge_e": -0.39, "bader_charges_e": {"Mo1": 0.61, "I2": -0.0, "H3": -0.12, "N4": -1.26, "H5": 0.38}, "work_function_eV": {"clean": 4.15, "with_it": 3.73}, "d_band_centre_of_the_bonded_atoms_when_clean_eV": -0.3, "largest_move_of_a_slab_atom_Å": 0.22, "wavenumbers_cm-1": "25 31 75 139 166 196 233 305 412 456 561 634 691 1637 3376", "poses_and_their_eV_above_it_on_the_structures_mesh": [["Mo to 4 Mo; N to 2 Mo", 0.0], ["Mo to 4 Mo; N to 1 Mo", 0.02], ["Mo to 4 Mo; N to 1 Mo", 0.2]], "structure_Å": "Mo1 0.00 0.00 1.51; I2 1.99 1.18 3.02; H3 2.17 0.32 4.50; N4 -1.93 0.04 1.52; H5 -2.63 -0.06 2.26; Mo(s) 0.75 1.40 -0.28; Mo(s) -2.21 -1.44 -0.22; Mo(s) 0.67 -1.67 -0.22; Mo(s) -2.18 1.31 -0.19"}, "run_times": ["a search for a fragment's poses with the learned potential PET-MAD (113 atoms): 550 s on 16 vCPUs (AMD EPYC).", "relaxations with a learned potential, and not DFT (113 atoms): 30 s on one shared H100.", "rev-vdW-DF2 relaxation of a slab, 6 runs (108 to 113 atoms): 56 to 674 s each on 16 vCPUs (AMD EPYC, Intel Xeon).", "rev-vdW-DF2 single point on a slab, with a search for lower electronic states, 3 runs (108 to 113 atoms): 31 to 1,715 s each on 16 vCPUs (AMD EPYC, Intel Xeon).", "r²SCAN+rVV10 single point on a slab, with a search for lower electronic states, 2 runs (108 to 113 atoms): 227 to 252 s each on 16 vCPUs (AMD EPYC).", "optB88-vdW single point on a slab, with a search for lower electronic states, 2 runs (108 to 113 atoms): 95 to 318 s each on 16 vCPUs (Intel Xeon).", "RPBE single point on a slab, with a search for lower electronic states, 2 runs (108 to 113 atoms): 122 to 138 s each on 16 vCPUs (Intel Xeon).", "rev-vdW-DF2 force constants of an adsorbate by finite differences in the DFT code (113 atoms): 1,975 s on 16 vCPUs (Intel Xeon)."]}